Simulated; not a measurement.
{"formula": "Mg2Pd2Sn", "space_group": "Immm", "property": "Mössbauer parameters", "of": {"nucleus": "119Sn"}, "method": {"name": "r²SCAN", "program": "dft", "known_error": "In our tests its isomer shifts missed 27 measured ones by 0.12 mm/s on average, and its splittings were typically a quarter off, and too large for tin(II)."}, "notes": ["The parameters are for atoms at rest. Velocities are for the γ ray of 23.87 keV. The splitting has the sign of eQVzz, for the excited level's tabulated quadrupole moment Q of −132 mb (Stone, IAEA, INDC(NDS)-0833, 2021).", "The isomer shift is against CaSnO₃ or SnO₂, from the density at the nucleus by a straight line that is fitted to the measured shifts of 27 sites. How well it ranks similar crystals hasn't been tested.", "Spin–orbit coupling is left out, which can move the gradients at and beside Sn. In our tests it moved some heavy elements' by next to nothing, and Bi's in Bi₂Se₃ by over half."], "structure": {"cell": {"a": 4.381, "b": 5.612, "c": 7.603}, "sites": [["Mg", "4i", 0, 0, 0.3078], ["Pd", "4g", 0, 0.2629, 0], ["Sn", "2b", 0, 0.5, 0.5]], "relaxed_in": "r²SCAN", "starting_structure": "a guess, made by putting other elements into a known structure and scaling its cell"}, "values": {"sites": {"Sn": {"isomer_shift_mm_per_s": 1.84, "quadrupole_splitting_mm_per_s": -2.04, "Vzz_1e21_V_per_m2": 22.6, "asymmetry": 0.75, "Vzz_axis": "along c"}}}, "ground_state": {"method": "r²SCAN", "program": "dft", "energy_above_hull_meV_per_atom": 90, "magnetic_order": "none"}, "notes_on_the_results": {"notes": ["By Löwdin's projections, Sn's valence shell holds 1.60 s and 3.44 p electrons, of which the p orbital along the axis of Vzz holds 1.09 electrons, and the two across it 1.18 each on average. These counts move charge from anions to cations, so they compare only between sites with like neighbours, and to about 0.03 electron. In our tests an imbalance of under 0.2 electron followed the gradient poorly. In a few test crystals an s electron was worth about +3.6 mm/s of shift, and a p electron −0.4.", "The remaining notes are on the crystal's structure and ground state.", "Another structure of this formula, one from Alexandria in space group P4/mbm, lies 26 meV per atom below the crystal."]}, "run_times": {"this_property": ["r²SCAN single point with electric field gradients (5 atoms, 4,608 k-points): 14 s on 16 vCPUs (AMD EPYC).", "r²SCAN single point with electric field gradients (5 atoms, 2,025 k-points): 55 s on 4 vCPUs (Intel Xeon).", "r²SCAN single point (5 atoms, 1,152 k-points): 20 s on 4 vCPUs (AMD EPYC).", "Together these used 8.7 vCPU-minutes."]}}